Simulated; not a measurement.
{"formula": "Hg3Po2Br2", "space_group": "I2_13", "property": "Bader charges", "method": {"name": "r²SCAN+rVV10, with Bader's analysis of the density", "program": "our DFT code", "known_error": "In our tests on over 100 crystals, our DFT code's and VASP's mean charges of an element differed by 0.01 e in the median, and by about 0.3 e at most, in perchlorates, where our DFT code's match a calculation with all the electrons."}, "notes": ["A Bader charge is not an oxidation state: in a salt it's usually smaller, and in an alloy it also counts how the atoms share the space.", "Our own script averages the atoms' charges, and gives any maximum of the density on a bond between two like atoms of a non-metal or metalloid to those atoms.", "The values leave out spin–orbit coupling.", "The remaining notes are on the crystal's structure and ground state.", "Nearly all the compounds of Po from which the hull is built are copies of like elements' compounds, so a missing competing phase is likelier than usual.", "Without spin–orbit coupling, the gap in r²SCAN+rVV10 of a compound of Pb, Bi or Po can be far wider than the real one, as it is in PbTe and Bi₂Te₃.", "With spin–orbit coupling a gap in r²SCAN+rVV10 is usually too narrow, so it needn't be nearer the real one than the gap without."], "values": {"mean_charges_e": {"Hg": 0.28, "Po": 0.21, "Br": -0.62}, "mean_basin_volumes_Å3": {"Hg": 26.8, "Po": 38.0, "Br": 34.7}}, "structure": {"cell": {"a": 9.669}, "sites": [["Hg", "12b", 0.3077, 0, 0.25], ["Po", "8a", 0.2852, 0.2852, 0.2852], ["Br", "8a", 0.0204, 0.0204, 0.0204]], "relaxed_in": "r²SCAN+rVV10", "starting_structure": "a guess, made by putting other elements into another crystal's structure, with its cell estimated from like compounds, by learned potentials and a fit to DFT's volumes"}, "ground_state": {"method": "r²SCAN+rVV10", "program": "our DFT code", "energy_above_hull_meV_per_atom": 0, "magnetic_order": "none"}, "run_times": {"this_property": ["Our DFT code, r²SCAN+rVV10 single point with Bader charges (14 atoms, 5×5×5 k-mesh): 50 s on 4 vCPUs (Intel Xeon)."]}}